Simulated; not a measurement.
{"series": "Core levels after adsorption of compounds of Mo on bare Pd(111)", "what_changes": "the ligands", "about": "These values are gathered from the members' own records, and the series may have further members that aren't given here. A pair of members is compared in the methods that have both. The methods disagree on it if two put it in opposite orders, each by more than any stated margin, and it's otherwise too close to tell if one is within that margin. Signs are counted likewise. A percentage is null where the mean size is within the margin. Agreement between methods doesn't show that they're right.", "quantities": [{"quantity": "Mo 3d5/2 binding energy from the Fermi level, in eV", "methods_and_checks": ["Plane-wave PAW DFT in VASP 6.6.1, as the difference of total energies with and without a core hole, corrected on a surface for the hole's periodic images. Each functional takes the same structure, which r²SCAN+rVV10 in our DFT code relaxed, mostly from a learned potential's proposal. Each element's binding energies are tied to one measured line, so the functionals' agreement on their size shows little, and it's their changes between members that test them. The runs have a frozen core, and on our test molecules r²SCAN's 2p shifts of Al, Si, P and S were on average 6 to 7% larger than all-electron PySCF's, by up to 0.6 eV, and some metals' were off by as large a share or more. A small shift whose initial- and final-state parts nearly cancel can be off by a larger one. A member with unlike atoms of an element gives the sort that its note names. Unless the quantity names an element, that atom can be of another element from one member to the next, as the one that binds comes first. Outside metals each face has its own zero, its vacuum level, so a change of binding energy between faces includes that of their potentials, and spectra wouldn't show it as it stands. Members can differ in their site and coverage, and their own records have the known errors."], "members": [{"member": "MoO2Cl2", "note": "3d5/2 of Mo in MoO2Cl2, bonded to 2 O and 2 Cl, and to Pd of the surface; its sort is unchecked against measurements", "r²SCAN": 229.74, "RPBE": 229.56, "PBEsol": 229.52}, {"member": "Mo(CO)6", "note": "", "r²SCAN": 227.81, "RPBE": 227.83, "PBEsol": 227.78}], "agreement": {"margin": 0.1, "all methods": {"on_each_member's_sign": {"agree": 2, "disagree": 0}, "on_each_pair's_order": {"agree": 1, "disagree": 0}}, "RPBE against r²SCAN": {"on_each_member's_sign": {"agree": 2, "disagree": 0}, "on_each_pair's_order": {"agree": 1, "disagree": 0}, "mean_difference": -0.08, "mean_absolute_difference_as_percent_of_the_mean_size": 0.0, "mean_absolute_difference_in_changes_between_members_as_percent_of_their_mean_size": 10.4}, "PBEsol against r²SCAN": {"on_each_member's_sign": {"agree": 2, "disagree": 0}, "on_each_pair's_order": {"agree": 1, "disagree": 0}, "mean_difference": -0.125, "mean_absolute_difference_as_percent_of_the_mean_size": 0.1, "mean_absolute_difference_in_changes_between_members_as_percent_of_their_mean_size": 9.8}}}, {"quantity": "shift of the named atom's line from the free molecule's, in eV", "methods_and_checks": ["Plane-wave PAW DFT in VASP 6.6.1, as the difference of total energies with and without a core hole, corrected on a surface for the hole's periodic images. Each functional takes the same structure, which r²SCAN+rVV10 in our DFT code relaxed, mostly from a learned potential's proposal. Each element's binding energies are tied to one measured line, so the functionals' agreement on their size shows little, and it's their changes between members that test them. The runs have a frozen core, and on our test molecules r²SCAN's 2p shifts of Al, Si, P and S were on average 6 to 7% larger than all-electron PySCF's, by up to 0.6 eV, and some metals' were off by as large a share or more. A small shift whose initial- and final-state parts nearly cancel can be off by a larger one. A member with unlike atoms of an element gives the sort that its note names. Unless the quantity names an element, that atom can be of another element from one member to the next, as the one that binds comes first. Outside metals each face has its own zero, its vacuum level, so a change of binding energy between faces includes that of their potentials, and spectra wouldn't show it as it stands. Members can differ in their site and coverage, and their own records have the known errors."], "members": [{"member": "MoO2Cl2", "note": "3d5/2 of Mo in MoO2Cl2, bonded to 2 O and 2 Cl, and to Pd of the surface; counted from free MoO2Cl2's Mo bonded to 2 O and 2 Cl; its sort is unchecked against measurements", "r²SCAN": -4.59, "RPBE": -4.52, "PBEsol": -4.22}, {"member": "Mo(CO)6", "note": "", "r²SCAN": -1.76, "RPBE": -1.8, "PBEsol": -1.61}], "agreement": {"margin": 0.1, "all methods": {"on_each_member's_sign": {"agree": 2, "disagree": 0}, "on_each_pair's_order": {"agree": 1, "disagree": 0}}, "RPBE against r²SCAN": {"on_each_member's_sign": {"agree": 2, "disagree": 0}, "on_each_pair's_order": {"agree": 1, "disagree": 0}, "mean_difference": 0.015, "mean_absolute_difference_as_percent_of_the_mean_size": 1.7, "mean_absolute_difference_in_changes_between_members_as_percent_of_their_mean_size": 3.9}, "PBEsol against r²SCAN": {"on_each_member's_sign": {"agree": 2, "disagree": 0}, "on_each_pair's_order": {"agree": 1, "disagree": 0}, "mean_difference": 0.26, "mean_absolute_difference_as_percent_of_the_mean_size": 8.2, "mean_absolute_difference_in_changes_between_members_as_percent_of_their_mean_size": 7.8}}}, {"quantity": "O 1s binding energy from the Fermi level, in eV", "methods_and_checks": ["Plane-wave PAW DFT in VASP 6.6.1, as the difference of total energies with and without a core hole, corrected on a surface for the hole's periodic images. Each functional takes the same structure, which r²SCAN+rVV10 in our DFT code relaxed, mostly from a learned potential's proposal. Each element's binding energies are tied to one measured line, so the functionals' agreement on their size shows little, and it's their changes between members that test them. The runs have a frozen core, and on our test molecules r²SCAN's 2p shifts of Al, Si, P and S were on average 6 to 7% larger than all-electron PySCF's, by up to 0.6 eV, and some metals' were off by as large a share or more. A small shift whose initial- and final-state parts nearly cancel can be off by a larger one. A member with unlike atoms of an element gives the sort that its note names. Unless the quantity names an element, that atom can be of another element from one member to the next, as the one that binds comes first. Outside metals each face has its own zero, its vacuum level, so a change of binding energy between faces includes that of their potentials, and spectra wouldn't show it as it stands. Members can differ in their site and coverage, and their own records have the known errors."], "members": [{"member": "MoO2Cl2", "note": "1s of O in MoO2Cl2, bonded to Mo, and to Pd of the surface; its sort is unchecked against measurements", "r²SCAN": 530.02, "RPBE": 530.03, "PBEsol": 530.18}, {"member": "Mo(CO)6", "note": "", "r²SCAN": 530.75, "RPBE": 530.74, "PBEsol": 530.86}], "agreement": {"margin": 0.1, "all methods": {"on_each_member's_sign": {"agree": 2, "disagree": 0}, "on_each_pair's_order": {"agree": 1, "disagree": 0}}, "RPBE against r²SCAN": {"on_each_member's_sign": {"agree": 2, "disagree": 0}, "on_each_pair's_order": {"agree": 1, "disagree": 0}, "mean_difference": 0.0, "mean_absolute_difference_as_percent_of_the_mean_size": 0.0, "mean_absolute_difference_in_changes_between_members_as_percent_of_their_mean_size": 2.7}, "PBEsol against r²SCAN": {"on_each_member's_sign": {"agree": 2, "disagree": 0}, "on_each_pair's_order": {"agree": 1, "disagree": 0}, "mean_difference": 0.135, "mean_absolute_difference_as_percent_of_the_mean_size": 0.0, "mean_absolute_difference_in_changes_between_members_as_percent_of_their_mean_size": 6.8}}}, {"quantity": "shift from the substrate's own line, of a surface atom that the species has changed, in eV", "methods_and_checks": ["Plane-wave PAW DFT in VASP 6.6.1, as the difference of total energies with and without a core hole, corrected on a surface for the hole's periodic images. Each functional takes the same structure, which r²SCAN+rVV10 in our DFT code relaxed, mostly from a learned potential's proposal. Each element's binding energies are tied to one measured line, so the functionals' agreement on their size shows little, and it's their changes between members that test them. The runs have a frozen core, and on our test molecules r²SCAN's 2p shifts of Al, Si, P and S were on average 6 to 7% larger than all-electron PySCF's, by up to 0.6 eV, and some metals' were off by as large a share or more. A small shift whose initial- and final-state parts nearly cancel can be off by a larger one. A member with unlike atoms of an element gives the sort that its note names. Unless the quantity names an element, that atom can be of another element from one member to the next, as the one that binds comes first. Outside metals each face has its own zero, its vacuum level, so a change of binding energy between faces includes that of their potentials, and spectra wouldn't show it as it stands. Members can differ in their site and coverage, and their own records have the known errors."], "members": [{"member": "MoO2Cl2", "note": "3d5/2 of surface Pd bonded to 9 Pd, and to O of the species; its sort is unchecked against measurements", "r²SCAN": 0.0, "RPBE": -0.03, "PBEsol": -0.03}, {"member": "Mo(CO)6", "note": "3d5/2 of surface Pd bonded to 9 Pd, and to C of the species; the mean of 1 at 0.42 and 2 at 0.82 in r²SCAN; its sort is unchecked against measurements", "r²SCAN": 0.68, "RPBE": 0.62, "PBEsol": 0.58}], "agreement": {"margin": 0.1, "all methods": {"on_each_member's_sign": {"agree": 1, "disagree": 0, "too_close_to_tell": 1}, "on_each_pair's_order": {"agree": 1, "disagree": 0}}, "RPBE against r²SCAN": {"on_each_member's_sign": {"agree": 1, "disagree": 0, "too_close_to_tell": 1}, "on_each_pair's_order": {"agree": 1, "disagree": 0}, "mean_difference": -0.045, "mean_absolute_difference_as_percent_of_the_mean_size": 13.2, "mean_absolute_difference_in_changes_between_members_as_percent_of_their_mean_size": 4.4}, "PBEsol against r²SCAN": {"on_each_member's_sign": {"agree": 1, "disagree": 0, "too_close_to_tell": 1}, "on_each_pair's_order": {"agree": 1, "disagree": 0}, "mean_difference": -0.065, "mean_absolute_difference_as_percent_of_the_mean_size": 19.1, "mean_absolute_difference_in_changes_between_members_as_percent_of_their_mean_size": 10.3}}}]}